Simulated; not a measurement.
{"formula": "C10H9BrO5", "space_group": "P-1", "property": "electric field gradients and quadrupole couplings", "method": {"name": "r²SCAN+rVV10", "program": "dft", "known_error": "In our tests on 74 crystals, 83 quadrupole couplings of various elements lay typically 10% from the measured ones, and within 25% four times in five, though small ones can be far off."}, "notes": ["The gradients are for atoms at rest. Vzz is the tensor's principal value of largest size. A coupling is the size of eQVzz/h, for the isotope's tabulated quadrupole moment Q (Stone, IAEA, INDC(NDS)-0833, 2021). A site's number counts its element's sites in the structure's order.", "Our tests had no ²H. Where water or a CH₃, NH₃ or NH₄ group turns, a measured coupling is an average, and can be far smaller.", "The remaining notes are on the crystal's structure and ground state.", "In a crystal of molecules, the gap in r²SCAN+rVV10 was typically 35 to 45% narrower than by G₀W₀ in our tests."], "caution": "Some of these results are doubtful; see the notes after them.", "values": {"sites": {"C1": {"Vzz_1e21_V_per_m2": -5.14, "asymmetry": 0.96}, "C2": {"Vzz_1e21_V_per_m2": 4.96, "asymmetry": 0.01}, "C3": {"Vzz_1e21_V_per_m2": -3.27, "asymmetry": 0.56}, "C4": {"Vzz_1e21_V_per_m2": 1.54, "asymmetry": 0.48}, "C5": {"Vzz_1e21_V_per_m2": -2.76, "asymmetry": 0.91}, "C6": {"Vzz_1e21_V_per_m2": 0.99, "asymmetry": 0.81}, "C7": {"Vzz_1e21_V_per_m2": -2.11, "asymmetry": 0.84}, "C8": {"Vzz_1e21_V_per_m2": -3.18, "asymmetry": 0.89}, "C9": {"Vzz_1e21_V_per_m2": 2.89, "asymmetry": 0.57}, "C10": {"Vzz_1e21_V_per_m2": 5.08, "asymmetry": 0.1}, "H1": {"Vzz_1e21_V_per_m2": 2.59, "asymmetry": 0.06, "isotope": "2H", "quadrupole_coupling_size_MHz": 0.179, "highest_NQR_line_MHz": 0.137}, "H2": {"Vzz_1e21_V_per_m2": 2.77, "asymmetry": 0.09, "isotope": "2H", "quadrupole_coupling_size_MHz": 0.192, "highest_NQR_line_MHz": 0.148}, "H3": {"Vzz_1e21_V_per_m2": 2.76, "asymmetry": 0.09, "isotope": "2H", "quadrupole_coupling_size_MHz": 0.19, "highest_NQR_line_MHz": 0.147}, "H4": {"Vzz_1e21_V_per_m2": 2.91, "asymmetry": 0.08, "isotope": "2H", "quadrupole_coupling_size_MHz": 0.201, "highest_NQR_line_MHz": 0.155}, "H5": {"Vzz_1e21_V_per_m2": 2.74, "asymmetry": 0.1, "isotope": "2H", "quadrupole_coupling_size_MHz": 0.189, "highest_NQR_line_MHz": 0.147}, "H6": {"Vzz_1e21_V_per_m2": 2.53, "asymmetry": 0.05, "isotope": "2H", "quadrupole_coupling_size_MHz": 0.175, "highest_NQR_line_MHz": 0.133}, "H7": {"Vzz_1e21_V_per_m2": 2.67, "asymmetry": 0.08, "isotope": "2H", "quadrupole_coupling_size_MHz": 0.184, "highest_NQR_line_MHz": 0.142}, "H8": {"Vzz_1e21_V_per_m2": 2.77, "asymmetry": 0.1, "isotope": "2H", "quadrupole_coupling_size_MHz": 0.191, "highest_NQR_line_MHz": 0.148}, "H9": {"Vzz_1e21_V_per_m2": 2.78, "asymmetry": 0.1, "isotope": "2H", "quadrupole_coupling_size_MHz": 0.192, "highest_NQR_line_MHz": 0.149}, "O1": {"Vzz_1e21_V_per_m2": 17.2, "asymmetry": 0.92, "isotope": "17O", "quadrupole_coupling_size_MHz": 10.6, "highest_NQR_line_MHz": 2.85}, "O2": {"Vzz_1e21_V_per_m2": 15.6, "asymmetry": 0.4, "isotope": "17O", "quadrupole_coupling_size_MHz": 9.66, "highest_NQR_line_MHz": 2.81}, "O3": {"Vzz_1e21_V_per_m2": 17.5, "asymmetry": 0.9, "isotope": "17O", "quadrupole_coupling_size_MHz": 10.8, "highest_NQR_line_MHz": 2.91}, "O4": {"Vzz_1e21_V_per_m2": 17.9, "asymmetry": 0.71, "isotope": "17O", "quadrupole_coupling_size_MHz": 11.1, "highest_NQR_line_MHz": 3.08}, "O5": {"Vzz_1e21_V_per_m2": -15.0, "asymmetry": 0.05, "isotope": "17O", "quadrupole_coupling_size_MHz": 9.29, "highest_NQR_line_MHz": 2.79}, "Br": {"Vzz_1e21_V_per_m2": 79.5, "asymmetry": 0.2, "Vzz_axis": "towards a neighbouring C", "isotope": "79Br", "quadrupole_coupling_size_MHz": 593, "highest_NQR_line_MHz": 299}}}, "structure": {"cell": {"a": 7.355, "b": 7.816, "c": 9.461, "alpha": 103.31, "beta": 95.4, "gamma": 112.1}, "sites": [["C", "2i", 0.1598, 0.3762, 0.2578], ["C", "2i", 0.1831, 0.8631, 0.469], ["C", "2i", 0.1993, 0.281, 0.025], ["C", "2i", 0.216, 0.1787, 0.892], ["C", "2i", 0.222, 0.4713, 0.0547], ["C", "2i", 0.2619, 0.2756, 0.7829], ["C", "2i", 0.2675, 0.5713, 0.9498], ["C", "2i", 0.2847, 0.1677, 0.6396], ["C", "2i", 0.2878, 0.4679, 0.8131], ["C", "2i", 0.3186, 0.8775, 0.1117], ["H", "2i", 0.0169, 0.337, 0.2942], ["H", "2i", 0.0698, 0.7185, 0.4526], ["H", "2i", 0.1526, 0.9203, 0.3793], ["H", "2i", 0.1941, 0.0297, 0.8702], ["H", "2i", 0.1767, 0.8449, 0.1487], ["H", "2i", 0.2873, 0.4208, 0.3478], ["H", "2i", 0.3318, 0.8629, 0.4756], ["H", "2i", 0.3775, 0.0232, 0.1019], ["H", "2i", 0.4266, 0.8628, 0.1896], ["O", "2i", 0.1521, 0.2157, 0.1438], ["O", "2i", 0.1679, 0.9778, 0.6065], ["O", "2i", 0.1881, 0.5317, 0.1925], ["O", "2i", 0.289, 0.754, 0.9654], ["O", "2i", 0.3947, 0.2356, 0.5604], ["Br", "2i", 0.3411, 0.6044, 0.6696]], "relaxed_in": "r²SCAN+rVV10", "starting_structure": "a measured one from the Crystallography Open Database"}, "ground_state": {"method": "r²SCAN+rVV10", "program": "dft", "energy_above_hull_meV_per_atom": 315, "magnetic_order": "none"}, "notes_on_the_results": {"notes": ["By Löwdin's projections, Br's p orbital along the axis of Vzz holds 1.17 electrons, and the two across it 1.93 each on average. These counts move charge from anions to cations, so they compare only between sites with like neighbours, and to about 0.03 electron. In our tests such counts followed large changes of a gradient, but not always those of about 10%.", "Where the asymmetry is near 1, Vzz's sign and axis say little.", "The remaining notes are on the crystal's structure and ground state.", "Its volume ends 9% smaller than in the measured structure from which it began. The calculation leaves out thermal and zero-point expansion."]}, "run_times": {"this_property": ["r²SCAN+rVV10 single point with electric field gradients (50 atoms, 100 k-points): 24 s on 16 vCPUs (AMD EPYC).", "r²SCAN+rVV10 single point (50 atoms, 100 k-points): 30 s on 16 vCPUs (AMD EPYC).", "Together these used 14 vCPU-minutes."]}}